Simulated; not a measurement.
{"formula": "Ca2FeIr4Ge3", "space_group": "P-4m2", "property": "magnetic moments under pressure", "method": {"name": "r²SCAN, from cells of slightly less and more volume with the shape and atoms relaxed, at 0 K", "program": "dft", "known_error": "In our tests of r²SCAN on three strongly magnetic metals, the net moment's fall with pressure was within 12% of the measured one in two of them, but three times too small in YFe₂, and in 29 crystals whose d ln m/d ln V was 1 or more, another meta-GGA found no magnetic order in half, and typically differed by a factor of two in the rest."}, "notes": ["The values leave out spin–orbit coupling.", "The remaining notes are on the crystal's structure and ground state.", "r²SCAN puts the magnetic metals Cr, Fe and Co too low in energy beside many of their compounds, so one that has been made can seem unstable, most of all where that element is among its competing phases.", "r²SCAN can give a metal moments that are too large, or that the real one lacks, and can choose the wrong order."], "values": {"log_moment_slope_with_log_volume": 0.61, "hydrostatic_bulk_modulus_GPa": 150}, "structure": {"cell": {"a": 4.17, "c": 10.197}, "sites": [["Ca", "2g", 0, 0.5, 0.2529], ["Fe", "1a", 0, 0, 0], ["Ir", "1c", 0.5, 0.5, 0.5], ["Ir", "1d", 0, 0, 0.5], ["Ir", "2g", 0, 0.5, 0.8706], ["Ge", "1b", 0.5, 0.5, 0], ["Ge", "2g", 0, 0.5, 0.6304]], "relaxed_in": "r²SCAN", "starting_structure": "a calculated one from the Alexandria database"}, "ground_state": {"method": "r²SCAN", "program": "dft", "energy_above_hull_meV_per_atom": 12, "magnetic_order": "antiferromagnetic"}, "notes_on_the_results": {"notes": ["With 2% less and more volume (steps of 0.02 in ln V), and the shape and atoms relaxed, in the same magnetic order, the pressure changes by +3.13 and −2.85 GPa, which is a bulk modulus of 150 GPa. Each 1% of volume changes a by 0.36% and c by 0.29%.", "The integral of the spin density's size, which is 0.42 μB per atom, changes by −1.24% when squeezed and by +1.18% when stretched, so d ln m/d ln V is 0.61."]}, "run_times": {"this_property": ["r²SCAN relaxation in a fixed cell, 5 runs (20 atoms, 243 k-points, spin-polarised): from 49 s (1 step) to 81 s (4 steps) on 16 vCPUs (AMD EPYC), summing to 5.5 min."]}}